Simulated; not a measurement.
{"series": "surface segregation, as the face changes (dopant: O; its sublattice: C sites; crystal: 4H-SiC; cover: H)", "what_changes": "the face", "about": "These values are gathered from the members' own records, and the series may have further members that aren't given here. A pair of members is compared in the methods that have both. The methods disagree on it if two put it in opposite orders, each by more than any stated margin, and it's otherwise too close to tell if one is within that margin. Signs are counted likewise. A percentage is null where the mean size is within the margin. Agreement between methods doesn't show that they're right.", "quantities": [{"quantity": "the segregation energy from a deep layer to the lowest site in the second outermost layer of the atoms that it replaces, with any cover left in place, in eV", "methods_and_checks": ["Plane-wave PAW DFT on slabs in VASP 6.6.1, with no zero-point terms. The structures were relaxed with r²SCAN+rVV10, and any other method is a single point on those. This sort of step missed our check against measurements. Against 6 measured segregation enthalpies on Si(001) and Ge(001), r²SCAN+rVV10 was off by 0.29 eV on average (53% of their mean size), and too low in 4. On the same structures the error was 0.30 eV (53%) in HSE06-D3(BJ), 0.26 eV (47%) in rev-vdW-DF2, 0.28 eV (51%) in RPBE. Of 9 differences over 0.3 eV between those cases, r²SCAN+rVV10 had the right sign in 8, and was off by 0.39 eV (72%) on average. The references are all one laboratory's, from growth that may not have reached equilibrium, and no compound was checked. These checks, and any counts of repeated searches, are from calculations in our DFT code, another code. On our DFT code's structures for 81 cases, VASP's barriers and energies differed from that code's by a mean 0.016 eV in r²SCAN+rVV10 (1.4% of their mean size), by 0.009 eV or less in HSE06-D3(BJ) and RPBE (under 1%), and by 0.031 eV in rev-vdW-DF2 (3%). In the 38 quickest of 64 cases that were repeated whole, r²SCAN+rVV10's values differed by a median 0.013 eV (1%). But three of those searches ended with another path or site, and had values up to fourfold, or 1.5 eV, apart. RPBE has no dispersion term, so can put a state that dispersion binds, as it does a large adsorbed molecule, far too high. The methods' agreement is therefore also counted without it. "], "members": [{"member": "(000-1)", "note": "Its own record lists a doubt.", "r²SCAN+rVV10": 0.11, "HSE06-D3(BJ)": 0.13, "rev-vdW-DF2": 0.28, "RPBE": 0.13}, {"member": "(0001)", "note": "Its own record lists a doubt.", "r²SCAN+rVV10": -0.14, "HSE06-D3(BJ)": -0.13, "rev-vdW-DF2": -0.08, "RPBE": -0.12}, {"member": "(11-20)", "note": "Other bonds changed too, so its value isn't this step's."}], "agreement": {"margin": 0.03, "all methods but RPBE": {"on_each_member's_sign": {"agree": 2, "disagree": 0}, "on_each_pair's_order": {"agree": 1, "disagree": 0}}, "all methods": {"on_each_member's_sign": {"agree": 2, "disagree": 0}, "on_each_pair's_order": {"agree": 1, "disagree": 0}}, "HSE06-D3(BJ) against r²SCAN+rVV10": {"on_each_member's_sign": {"agree": 2, "disagree": 0}, "on_each_pair's_order": {"agree": 1, "disagree": 0}, "mean_difference": 0.015, "mean_absolute_difference_as_percent_of_the_mean_size": 12.0, "mean_absolute_difference_in_changes_between_members_as_percent_of_their_mean_size": 4.0}, "rev-vdW-DF2 against r²SCAN+rVV10": {"on_each_member's_sign": {"agree": 2, "disagree": 0}, "on_each_pair's_order": {"agree": 1, "disagree": 0}, "mean_difference": 0.115, "mean_absolute_difference_as_percent_of_the_mean_size": 92.0, "mean_absolute_difference_in_changes_between_members_as_percent_of_their_mean_size": 44.0}, "RPBE against r²SCAN+rVV10": {"on_each_member's_sign": {"agree": 2, "disagree": 0}, "on_each_pair's_order": {"agree": 1, "disagree": 0}, "mean_difference": 0.02, "mean_absolute_difference_as_percent_of_the_mean_size": 16.0, "mean_absolute_difference_in_changes_between_members_as_percent_of_their_mean_size": 0.0}}}, {"quantity": "the segregation energy from a deep layer to a bare top site, whose covering atom goes to the gas as half a molecule, in eV", "methods_and_checks": ["Plane-wave PAW DFT on slabs in VASP 6.6.1, with no zero-point terms. The structures were relaxed with r²SCAN+rVV10, and any other method is a single point on those. This sort of step missed our check against measurements. Against 6 measured segregation enthalpies on Si(001) and Ge(001), r²SCAN+rVV10 was off by 0.29 eV on average (53% of their mean size), and too low in 4. On the same structures the error was 0.30 eV (53%) in HSE06-D3(BJ), 0.26 eV (47%) in rev-vdW-DF2, 0.28 eV (51%) in RPBE. Of 9 differences over 0.3 eV between those cases, r²SCAN+rVV10 had the right sign in 8, and was off by 0.39 eV (72%) on average. The references are all one laboratory's, from growth that may not have reached equilibrium, and no compound was checked. These checks, and any counts of repeated searches, are from calculations in our DFT code, another code. On our DFT code's structures for 81 cases, VASP's barriers and energies differed from that code's by a mean 0.016 eV in r²SCAN+rVV10 (1.4% of their mean size), by 0.009 eV or less in HSE06-D3(BJ) and RPBE (under 1%), and by 0.031 eV in rev-vdW-DF2 (3%). In the 38 quickest of 64 cases that were repeated whole, r²SCAN+rVV10's values differed by a median 0.013 eV (1%). But three of those searches ended with another path or site, and had values up to fourfold, or 1.5 eV, apart. RPBE has no dispersion term, so can put a state that dispersion binds, as it does a large adsorbed molecule, far too high. The methods' agreement is therefore also counted without it. "], "members": [{"member": "(000-1)", "note": "Its own record lists a doubt. On a finer k-mesh, r²SCAN+rVV10 gives -1.42 eV.", "r²SCAN+rVV10": -1.37, "HSE06-D3(BJ)": -1.29, "rev-vdW-DF2": -1.39, "RPBE": -1.58}, {"member": "(11-20)", "note": "Its own record lists a doubt.", "r²SCAN+rVV10": -1.48, "HSE06-D3(BJ)": -1.5, "rev-vdW-DF2": -1.43, "RPBE": -1.54}], "agreement": {"margin": 0.03, "all methods but RPBE": {"on_each_member's_sign": {"agree": 2, "disagree": 0}, "on_each_pair's_order": {"agree": 1, "disagree": 0}}, "all methods": {"on_each_member's_sign": {"agree": 2, "disagree": 0}, "on_each_pair's_order": {"agree": 0, "disagree": 1}}, "HSE06-D3(BJ) against r²SCAN+rVV10": {"on_each_member's_sign": {"agree": 2, "disagree": 0}, "on_each_pair's_order": {"agree": 1, "disagree": 0}, "mean_difference": 0.03, "mean_absolute_difference_as_percent_of_the_mean_size": 3.5, "mean_absolute_difference_in_changes_between_members_as_percent_of_their_mean_size": 90.9}, "rev-vdW-DF2 against r²SCAN+rVV10": {"on_each_member's_sign": {"agree": 2, "disagree": 0}, "on_each_pair's_order": {"agree": 1, "disagree": 0}, "mean_difference": 0.015, "mean_absolute_difference_as_percent_of_the_mean_size": 2.5, "mean_absolute_difference_in_changes_between_members_as_percent_of_their_mean_size": 63.6}, "RPBE against r²SCAN+rVV10": {"on_each_member's_sign": {"agree": 2, "disagree": 0}, "on_each_pair's_order": {"agree": 0, "disagree": 1}, "mean_difference": -0.135, "mean_absolute_difference_as_percent_of_the_mean_size": 9.5, "mean_absolute_difference_in_changes_between_members_as_percent_of_their_mean_size": 136.4}}}]}